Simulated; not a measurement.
{"formula": "AgAu5", "space_group": "P-62m", "property": "Bader charges", "method": {"name": "r²SCAN, with Bader's analysis of the density", "program": "our DFT code", "known_error": "In our tests on over 100 crystals, our DFT code's and VASP's mean charges of an element differed by 0.01 e in the median, and by about 0.3 e at most, in perchlorates, where our DFT code's match a calculation with all the electrons."}, "notes": ["A Bader charge is not an oxidation state: in a salt it's usually smaller, and in an alloy it also counts how the atoms share the space.", "Our own script averages the atoms' charges, and gives any maximum of the density on a bond between two like atoms of a non-metal or metalloid to those atoms.", "Electrons between the atoms, as in an electride, count as an atom's unless the density has a maximum there.", "The values leave out spin–orbit coupling."], "structure": {"cell": {"a": 5.014, "c": 4.829}, "sites": [["Ag", "1a", 0, 0, 0], ["Au", "2c", "1/3", "2/3", 0], ["Au", "3g", 0.3336, 0, 0.5]], "relaxed_in": "r²SCAN", "starting_structure": "a calculated one from the Alexandria database"}, "values": {"mean_charges_e": {"Ag": 0.3, "Au": -0.06}, "mean_basin_volumes_Å3": {"Ag": 15.2, "Au": 18.0}}, "ground_state": {"method": "r²SCAN", "program": "our DFT code", "energy_above_hull_meV_per_atom": 9, "magnetic_order": "none"}, "run_times": {"this_property": ["Our DFT code, r²SCAN single point with Bader charges (6 atoms, 10×10×10 k-mesh): 43 s on 4 vCPUs (Intel Xeon)."]}}